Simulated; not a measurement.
{"series": "Pairs of P on a site of Te with a defect on a site of Te in zinc-blende CdTe, at the charge -2", "what_changes": "the partner", "about": "These values are gathered from the members' own records, and the series may have further members that aren't given here. A pair of members is compared in the methods that have both. The methods disagree on it if two put it in opposite orders, each by more than any stated margin, and it's otherwise too close to tell if one is within that margin. Signs are counted likewise. A percentage is null where the mean size is within the margin. Agreement between methods doesn't show that they're right.", "quantities": [{"quantity": "the relaxation volume with the Fermi level tied to the valence band's edge, in Å³", "methods_and_checks": ["Plane-wave PAW DFT, from supercells' stresses, with each method on its own lattice. Against measurements, and as a share of their mean size, HSE06 missed the volumes of 12 dopants in Si, Ge, GaAs and diamond by 20% on average, the pressure shifts of 16 levels in Si, Ge, GaAs and InP by 19%, and the traceless dipoles of 6 defects in Si and diamond by 26%, with every clear sign right. Most of those levels' shifts are largely the band's own. No other host was checked, and so no oxide or nitride."], "members": [{"member": "As on a site of Te", "note": "In the search this pair lay above its separated parts at every Fermi level, so it isn't bound, and would last only while they can't move.", "HSE06": -36.7, "DD-r²SCAN": -37.1, "r²SCAN": -38.1}, {"member": "P on a site of Te", "note": "In the search this pair lay above its separated parts at every Fermi level, so it isn't bound, and would last only while they can't move.", "HSE06": -44.2, "DD-r²SCAN": -44.3, "r²SCAN": -45.5}], "agreement": {"margin": 0.7, "all methods": {"on_each_member's_sign": {"agree": 2, "disagree": 0}, "on_each_pair's_order": {"agree": 1, "disagree": 0}}, "DD-r²SCAN against HSE06": {"on_each_member's_sign": {"agree": 2, "disagree": 0}, "on_each_pair's_order": {"agree": 1, "disagree": 0}, "mean_difference": -0.25, "mean_absolute_difference_as_percent_of_the_mean_size": 0.6, "mean_absolute_difference_in_changes_between_members_as_percent_of_their_mean_size": 4.0}, "r²SCAN against HSE06": {"on_each_member's_sign": {"agree": 2, "disagree": 0}, "on_each_pair's_order": {"agree": 1, "disagree": 0}, "mean_difference": -1.35, "mean_absolute_difference_as_percent_of_the_mean_size": 3.3, "mean_absolute_difference_in_changes_between_members_as_percent_of_their_mean_size": 1.3}}}]}